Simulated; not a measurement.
{"formula": "Fe4O5", "space_group": "Cmcm", "property": "relaxed structure and ground state", "method": {"name": "r²SCAN", "program": "dft", "in_general": "The crystal is relaxed with density functional theory in a plane-wave PAW code, using r²SCAN, a meta-GGA functional, with spin. DFT starts from a learned potential's guess (PET-MAD or PET-OMat) where that lies near the starting structure, and from the starting structure too where the guess goes far. A few collinear magnetic orders are tried wherever a moment survives, and the relaxation keeps the starting symmetry unless such an order lowers it. All this is at 0 K, for perfectly ordered crystals, without zero-point energy, spin–orbit coupling, a Hubbard U or long-range dispersion forces.", "caveats": ["In our tests r²SCAN made most magnetic metals' net moments too large, a few by over half. A weak moment can be several times too large, and even a large one may not be real.", "The ground state's runs didn't search the filling of the open d or f shell, so a state of lower energy, perhaps with a gap, may have been missed."]}, "notes": ["In our tests r²SCAN made most magnetic metals' net moments too large, a few by over half. A weak moment can be several times too large, and even a large one may not be real."], "values": {"volume_Å3_per_atom": 9.76, "density_g_per_cm3": 5.73, "formation_energy_eV_per_atom": -1.505, "cohesive_energy_eV_per_atom": 5.16, "band_gap_eV": 0.0, "magnetic_order": "ferrimagnetic", "net_spin_moment_μB_per_formula_unit": 4.37, "largest_atomic_spin_moment_μB": 3.68}, "structure": {"cell": {"a": 2.836, "b": 9.856, "c": 12.572}, "sites": [["Fe", "4a", 0, 0, 0], ["Fe", "4c", 0, 0.5048, 0.25], ["Fe", "8f", 0, 0.2578, 0.6197], ["O", "4c", 0, 0.8472, 0.25], ["O", "8f", 0, 0.0912, 0.1439], ["O", "8f", 0, 0.3596, 0.0438]], "relaxed_in": "r²SCAN", "starting_structure": "a measured one from the Crystallography Open Database", "before_relaxation": {"space_group": "Cmcm", "cell": {"a": 2.896, "b": 9.822, "c": 12.581}, "sites": [["Fe", "4a", 0, 0, 0], ["Fe", "4c", 0, 0.4925, 0.25], ["Fe", "8f", 0, 0.2657, 0.616], ["O", "4c", 0, 0.8236, 0.25], ["O", "8f", 0, 0.0894, 0.1423], ["O", "8f", 0, 0.354, 0.0374]]}}, "measured": ["Measured at an unlisted temperature: a = 2.896 Å, b = 9.822 Å and c = 12.581 Å (Guignard and Crichton, Mineralogical Magazine 78, 361, 2014; COD 9017651). The relaxed volume is 1.8% smaller. In the measured cell, the relaxed fractional coordinates put every atom within 0.24 Å of its measured place. One Fe atom's 6 nearest O in the measured crystal lie at a mean of 2.20 Å, and in the relaxed one the same atoms lie at a mean of 2.12 Å. Either the calculation or the measurement may be at fault, since published coordinates are often much less sure than the cell."], "notes_on_the_results": {"notes": ["Relaxed Fe₄O₅: space group Cmcm, 18 atoms in the primitive cell, 9.76 Å³ per atom, 5.73 g/cm³", "Neighbours: Fe1 has 6 O (2 at 2.02 and 4 at 2.06 Å) [FeO₆ octahedron, angles 87 to 93°]. Fe2 has 6 O (2 at 2.10 and 4 at 2.13 Å) and 4 Fe (2 at 2.84 and 2 at 2.86 Å) [FeO₆ trigonal prism]. Fe3 has 6 O at 1.94 to 2.29 Å and 3 Fe (2 at 2.84 and 1 at 2.86 Å) [FeO₆ octahedron, uneven bonds, angles 79 to 105°]. O1 has 4 Fe (2 at 1.94 and 2 at 2.10 Å). O2 has 5 Fe (1 at 2.02, 2 at 2.08 and 2 at 2.13 Å). O3 has 5 Fe (4 at 2.06 and 1 at 2.29 Å).", "Formation energy: −1.505 eV per atom, from ferromagnetic bcc Fe (space group Im-3m) and O₂ molecules.", "Magnetism: undecided, since the lowest states are too close to rank with confidence. One has opposed spins and no net moment, and the results here are for another, which is ferrimagnetic, with a net moment of 4.37 μB per formula unit (μ₀M = 0.580 T). Spins are parallel out to 2.84 Å, and opposed in half of the Fe2–Fe3 pairs at 2.86 Å and in all of the Fe1–Fe3 pairs at 2.95 Å. The pairs that O bridges at over 140° are Fe–O–Fe at 4.03 Å (147°), half opposed; and Fe–O–Fe at 4.09 Å (167°), all opposed. The moments within atomic spheres, whose radii are about 0.4 of each atom's shortest bond and so grow with it, are Fe1 3.68 and −3.61; Fe2 3.64; Fe3 3.59 and −3.51; O1 0.10; O2 0.20 and 0.07; O3 0.06 and −0.02 μB.", "This is the lowest state found from 55 collinear starts. On the structure relaxed from parallel spins, rougher runs with fewer k-points give the states these energies in meV per Fe, by the share of pairs that are opposed: none of Fe2–Fe3 at 2.85 Å, all of Fe1–Fe1 at 2.89 Å, none of Fe1–Fe3 at 2.92 Å, half at 3.15 Å, all of Fe2–Fe3 at 4.06 Å, all of Fe1–Fe3 at 4.11 Å and all of Fe2–Fe2 at 6.29 Å, −76; none of Fe2–Fe3 at 2.85 Å, none of Fe1–Fe1 at 2.89 Å, all of Fe1–Fe3 at 2.92 Å, none at 3.15 Å, none of Fe2–Fe3 at 4.06 Å, all of Fe1–Fe3 at 4.11 Å and none of Fe2–Fe2 at 6.29 Å, −74; half of Fe2–Fe3 at 2.85 Å, none of Fe1–Fe1 at 2.89 Å, all of Fe1–Fe3 at 2.92 Å, all at 3.15 Å, half of Fe2–Fe3 at 4.06 Å, all of Fe1–Fe3 at 4.11 Å and all of Fe2–Fe2 at 6.29 Å, −70; this order (half of Fe2–Fe3 at 2.85 Å, none of Fe1–Fe1 at 2.89 Å, all of Fe1–Fe3 at 2.92 Å, all at 3.15 Å, half of Fe2–Fe3 at 4.06 Å, all of Fe1–Fe3 at 4.11 Å and none of Fe2–Fe2 at 6.29 Å), −70; parallel, 0. With each relaxed and with the full k-points, this state lies 96 meV per Fe below parallel spins. The order that is lowest in the list ends 2.7 meV per Fe above this one. The list leaves out further states, from −68 up.", "This order strains the crystal by up to 1.8% and shifts atoms by up to 0.05 Å, which is averaged out in the structure above. Before that averaging, half of Fe3 has 6 O (5 at 1.97 to 2.07 and 1 at 2.40 Å) and half has 6 O at 1.91 to 2.18 Å; half of Fe1 has 6 O (2 at 2.04 and 4 at 2.05 Å) and half has 6 O (2 at 1.99 and 4 at 2.06 Å).", "Band gap (r²SCAN): none, so it is a metal. Its electrons could fill whole bands, but these overlap the next by at least 1.22 eV. The density of states at the Fermi level, averaged over about 0.1 eV, is 0.23 per eV per atom. Its spin polarisation is 24%, in favour of the minority spin."]}, "run_times": {"this_calculation": ["r²SCAN single point, 37 runs: from 10 s (18 atoms, 120 k-points, light settings) to 14 min (36 atoms, 288 k-points, spin-polarised) on 4 vCPUs, summing to 34 min.", "r²SCAN single point, 5 runs (spin-polarised): from 3 s (36 atoms, 90 k-points, light settings) to 4 s (18 atoms, 576 k-points) on one H100 GPU, summing to 18 s.", "r²SCAN single point, 24 runs (spin-polarised, light settings): from 6 s (18 atoms, 120 k-points) to 30 s (36 atoms, 90 k-points) on 16 vCPUs, summing to 5.3 min.", "r²SCAN relaxation, 3 runs (spin-polarised): from 20 s (18 atoms, 216 k-points, 6 steps) to 51 s (36 atoms, 60 k-points, 6 steps) on 16 vCPUs, summing to 92 s.", "r²SCAN relaxation, 2 runs (spin-polarised, 6 steps): 4 s (18 atoms, 216 k-points) and 6 s (36 atoms, 108 k-points) on one H100 GPU.", "r²SCAN relaxation, 2 runs (18 atoms, 216 k-points, spin-polarised, 7 steps): 2.9 to 4.2 min each on 4 vCPUs (Intel Xeon).", "r²SCAN single point with band energies (18 atoms, 576 k-points, bands at 341 k-points, spin-polarised): 65 s on 16 vCPUs (Intel Xeon).", "Together these used 4.9 vCPU-hours and 29 s of an H100."]}}